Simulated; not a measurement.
{"material": "amorphous La₀.₆Y₀.₄O₁.₅ on GaN", "family": "amorphous insulators on GaN and silicon carbide", "design": {"channel": "GaN", "host": "La", "guest": "Y", "share": 0.4, "nitrogen": 0}, "what": "one periodic stack of amorphous La₀.₆Y₀.₄O₁.₅ and GaN(0001), with two interfaces", "formula": "Ga120La24Y16H18N120O69", "method": "Quenched from the melt with the learned potential PET-MAD, and partly relaxed in r²SCAN with the channel's inner planes held. The barriers use this stack's line-up, HSE06 edges for the channel, and dielectric-dependent PBE0 edges for the vibrating glass. The channel is two mirrored halves, whose backs are capped with hydrogen and face each other across a gap.", "check_against_measurements": {"summary": "Barriers for holes were compared with 18 photoemission values from three groups, mostly of simple oxides on GaN. A change of insulator within one group's values was 0.63 eV off, against 1.03 eV for predicting no change, but among the metal oxides alone it was hardly better than predicting no change. Barriers for electrons failed the same check (1.6 eV off, no better than no change), and oxynitrides, the interface's own dipole and the other properties are unchecked.", "properties": {"barrier for holes": {"bar": "missed, with an error in a change of 0.63 eV, where 0.5 was allowed and predicting no change gives 1.03", "least_change_taken_as_resolved": "0.65 eV"}}, "failed": {"barrier for electrons": "an error in a change of 1.63 eV, against a bar of 0.50 and 1.60 for predicting no change"}}, "known_limit": "Against 12 measured cases on GaN and SiC, ten of this method's conduction edges were within about 0.8 eV, as often high as low. MgO's was about 3 eV too low, and that of an oxide of Al and Ti 1.5 eV too high. So a change in the barrier for electrons between insulators was no better than predicting none.", "caveats": ["By our own rule, a cell is partly crystallised if its cations' strongest Bragg peak is over half a perfect crystal's. Glassy ones have 0.15 to 0.4 of it, and some lie between.", "The hybrid's gaps of these glasses can miss those of real films by about 2 eV either way. Silica's is 9.9 eV against a measured 8.9 (Afanas'ev and Stesmans, 2000), and MgO's barriers on GaN are 2.3 eV for holes and 0.1 for electrons, against a measured 1.2 and 2.8 (Supardan and colleagues, 2019)."], "against_photoemission": "This very pair wasn't compared. In the check's La₂O₃ on GaN, the barrier for holes is 0.97 eV below one group's measured value. This design may miss by another amount.", "quench_ps": 13.8, "partly_crystallised": false, "strongest_bragg_peak_of_the_cations": 0.225, "barriers_ev": {"electrons": 1.535, "holes": 0.612}, "r2scan_gap_at_one_k_point_ev": 2.249, "largest_force_left_ev_angstrom": 0.182, "structure_from_learned_potential": {"lattice_angstrom": [[9.567, 5.524, 0.0], [-9.567, 5.524, 0.0], [0.0, 0.0, 48.62]], "sites_fractional": [["Ga", 0.9997, 0.5096, 0.5783], ["Ga", 0.1665, 0.8397, 0.5778], ["Ga", 0.9967, 0.9986, 0.5677], ["Ga", 0.1638, 0.3381, 0.5773], ["Ga", 0.3349, 0.6736, 0.5794], ["Ga", 0.3356, 0.1671, 0.5776], ["Ga", 0.502, 0.5012, 0.5786], ["Ga", 0.6648, 0.8351, 0.5767], ["Ga", 0.4988, 0.0021, 0.5762], ["Ga", 0.671, 0.3318, 0.5791], ["Ga", 0.8249, 0.6634, 0.5771], ["Ga", 0.8398, 0.1711, 0.5765], ["N", 0.1686, 0.6731, 0.5649], ["N", 0.3313, 0.0019, 0.5633], ["N", 0.1657, 0.1691, 0.5645], ["N", 0.3341, 0.5035, 0.5656], ["N", 0.4986, 0.8343, 0.5637], ["N", 0.5021, 0.3345, 0.5648], ["N", 0.6626, 0.6677, 0.5635], ["N", 0.8316, 0.0012, 0.5624], ["N", 0.67, 0.1662, 0.5639], ["N", 0.8314, 0.501, 0.564], ["N", 0.9964, 0.8306, 0.5634], ["N", 0.0016, 0.3423, 0.5639], ["Ga", 0.1673, 0.667, 0.5244], ["Ga", 0.3331, 0.0001, 0.5235], ["Ga", 0.1695, 0.1697, 0.5229], ["Ga", 0.3345, 0.5016, 0.5246], ["Ga", 0.499, 0.8329, 0.5238], ["Ga", 0.5014, 0.3342, 0.5244], ["Ga", 0.6657, 0.6664, 0.5237], ["Ga", 0.8304, 0.0, 0.5222], ["Ga", 0.6669, 0.1671, 0.5239], ["Ga", 0.8328, 0.4992, 0.524], ["Ga", 0.9997, 0.8301, 0.5226], ["Ga", 0.0002, 0.3351, 0.5238], ["N", 0.0, 0.5, 0.5105], ["N", 0.1667, 0.8333, 0.5105], ["N", 0.0, 0.0, 0.5105], ["N", 0.1667, 0.3333, 0.5105], ["N", 0.3333, 0.6667, 0.5105], ["N", 0.3333, 0.1667, 0.5105], ["N", 0.5, 0.5, 0.5105], ["N", 0.6667, 0.8333, 0.5105], ["N", 0.5, 0.0, 0.5105], ["N", 0.6667, 0.3333, 0.5105], ["N", 0.8333, 0.6667, 0.5105], ["N", 0.8333, 0.1667, 0.5105], ["Ga", 0.0, 0.5, 0.4702], ["Ga", 0.1667, 0.8333, 0.4702], ["Ga", 0.0, 0.0, 0.4702], ["Ga", 0.1667, 0.3333, 0.4702], ["Ga", 0.3333, 0.6667, 0.4702], ["Ga", 0.3333, 0.1667, 0.4702], ["Ga", 0.5, 0.5, 0.4702], ["Ga", 0.6667, 0.8333, 0.4702], ["Ga", 0.5, 0.0, 0.4702], ["Ga", 0.6667, 0.3333, 0.4702], ["Ga", 0.8333, 0.6667, 0.4702], ["Ga", 0.8333, 0.1667, 0.4702], ["N", 0.1667, 0.6667, 0.4571], ["N", 0.3333, 1.0, 0.4571], ["N", 0.1667, 0.1667, 0.4571], ["N", 0.3333, 0.5, 0.4571], ["N", 0.5, 0.8333, 0.4571], ["N", 0.5, 0.3333, 0.4571], ["N", 0.6667, 0.6667, 0.4571], ["N", 0.8333, 1.0, 0.4571], ["N", 0.6667, 0.1667, 0.4571], ["N", 0.8333, 0.5, 0.4571], ["N", 0.0, 0.8333, 0.4571], ["N", 1.0, 0.3333, 0.4571], ["Ga", 0.1667, 0.6667, 0.4168], ["Ga", 0.3333, 1.0, 0.4168], ["Ga", 0.1667, 0.1667, 0.4168], ["Ga", 0.3333, 0.5, 0.4168], ["Ga", 0.5, 0.8333, 0.4168], ["Ga", 0.5, 0.3333, 0.4168], ["Ga", 0.6667, 0.6667, 0.4168], ["Ga", 0.8333, 1.0, 0.4168], ["Ga", 0.6667, 0.1667, 0.4168], ["Ga", 0.8333, 0.5, 0.4168], ["Ga", 0.0, 0.8333, 0.4168], ["Ga", 1.0, 0.3333, 0.4168], ["N", 0.0, 0.5, 0.4037], ["N", 0.1667, 0.8333, 0.4037], ["N", 0.0, 0.0, 0.4037], ["N", 0.1667, 0.3333, 0.4037], ["N", 0.3333, 0.6667, 0.4037], ["N", 0.3333, 0.1667, 0.4037], ["N", 0.5, 0.5, 0.4037], ["N", 0.6667, 0.8333, 0.4037], ["N", 0.5, 0.0, 0.4037], ["N", 0.6667, 0.3333, 0.4037], ["N", 0.8333, 0.6667, 0.4037], ["N", 0.8333, 0.1667, 0.4037], ["Ga", 0.0, 0.5, 0.3634], ["Ga", 0.1667, 0.8333, 0.3634], ["Ga", 0.0, 0.0, 0.3634], ["Ga", 0.1667, 0.3333, 0.3634], ["Ga", 0.3333, 0.6667, 0.3634], ["Ga", 0.3333, 0.1667, 0.3634], ["Ga", 0.5, 0.5, 0.3634], ["Ga", 0.6667, 0.8333, 0.3634], ["Ga", 0.5, 0.0, 0.3634], ["Ga", 0.6667, 0.3333, 0.3634], ["Ga", 0.8333, 0.6667, 0.3634], ["Ga", 0.8333, 0.1667, 0.3634], ["N", 0.1667, 0.6667, 0.3502], ["N", 0.3333, 1.0, 0.3502], ["N", 0.1667, 0.1667, 0.3502], ["N", 0.3333, 0.5, 0.3502], ["N", 0.5, 0.8333, 0.3502], ["N", 0.5, 0.3333, 0.3502], ["N", 0.6667, 0.6667, 0.3502], ["N", 0.8333, 1.0, 0.3502], ["N", 0.6667, 0.1667, 0.3502], ["N", 0.8333, 0.5, 0.3502], ["N", 0.0, 0.8333, 0.3502], ["N", 1.0, 0.3333, 0.3502], ["H", 0.3333, 1.0, 0.3293], ["H", 0.1667, 0.1667, 0.3293], ["H", 0.3333, 0.5, 0.3293], ["H", 0.5, 0.8333, 0.3293], ["H", 0.6667, 0.6667, 0.3293], ["H", 0.6667, 0.1667, 0.3293], ["H", 0.8333, 0.5, 0.3293], ["H", 0.0, 0.8333, 0.3293], ["H", 1.0, 0.3333, 0.3293], ["Ga", 0.0057, 0.4991, 0.9995], ["Ga", 0.175, 0.8354, 0.001], ["Ga", 0.0058, 0.9964, 1.0], ["Ga", 0.169, 0.3284, 0.9991], ["Ga", 0.3356, 0.6628, 0.999], ["Ga", 0.3383, 0.1652, 0.996], ["Ga", 0.4984, 0.4944, 0.9981], ["Ga", 0.6756, 0.829, 0.9999], ["Ga", 0.5006, 0.9976, 0.0081], ["Ga", 0.6693, 0.3287, 0.9996], ["Ga", 0.8345, 0.6608, 0.0096], ["Ga", 0.8373, 0.1593, 0.9974], ["N", 0.1708, 0.6654, 0.0134], ["N", 0.3379, 0.0043, 0.0147], ["N", 0.1727, 0.163, 0.0125], ["N", 0.3348, 0.4971, 0.0128], ["N", 0.5054, 0.8307, 0.0124], ["N", 0.5032, 0.3306, 0.0121], ["N", 0.665, 0.6589, 0.014], ["N", 0.8387, 0.9974, 0.0132], ["N", 0.6724, 0.163, 0.0128], ["N", 0.8364, 0.494, 0.0138], ["N", 0.0033, 0.8289, 0.014], ["N", 0.9998, 0.3287, 0.0121], ["Ga", 0.1673, 0.6662, 0.0533], ["Ga", 0.3325, 0.0019, 0.0545], ["Ga", 0.1685, 0.167, 0.0527], ["Ga", 0.3331, 0.499, 0.0529], ["Ga", 0.5001, 0.8307, 0.054], ["Ga", 0.4994, 0.3325, 0.0524], ["Ga", 0.6636, 0.6651, 0.0545], ["Ga", 0.8345, 0.0007, 0.0531], ["Ga", 0.6698, 0.1682, 0.0539], ["Ga", 0.834, 0.4967, 0.0546], ["Ga", 0.0025, 0.8355, 0.0547], ["Ga", 0.0003, 0.3323, 0.0526], ["N", 0.0, 0.5, 0.0666], ["N", 0.1667, 0.8333, 0.0666], ["N", 0.0, 0.0, 0.0666], ["N", 0.1667, 0.3333, 0.0666], ["N", 0.3333, 0.6667, 0.0666], ["N", 0.3333, 0.1667, 0.0666], ["N", 0.5, 0.5, 0.0666], ["N", 0.6667, 0.8333, 0.0666], ["N", 0.5, 0.0, 0.0666], ["N", 0.6667, 0.3333, 0.0666], ["N", 0.8333, 0.6667, 0.0666], ["N", 0.8333, 0.1667, 0.0666], ["Ga", 0.0, 0.5, 0.1068], ["Ga", 0.1667, 0.8333, 0.1068], ["Ga", 0.0, 0.0, 0.1068], ["Ga", 0.1667, 0.3333, 0.1068], ["Ga", 0.3333, 0.6667, 0.1068], ["Ga", 0.3333, 0.1667, 0.1068], ["Ga", 0.5, 0.5, 0.1068], ["Ga", 0.6667, 0.8333, 0.1068], ["Ga", 0.5, 0.0, 0.1068], ["Ga", 0.6667, 0.3333, 0.1068], ["Ga", 0.8333, 0.6667, 0.1068], ["Ga", 0.8333, 0.1667, 0.1068], ["N", 0.1667, 0.6667, 0.12], ["N", 0.3333, 1.0, 0.12], ["N", 0.1667, 0.1667, 0.12], ["N", 0.3333, 0.5, 0.12], ["N", 0.5, 0.8333, 0.12], ["N", 0.5, 0.3333, 0.12], ["N", 0.6667, 0.6667, 0.12], ["N", 0.8333, 1.0, 0.12], ["N", 0.6667, 0.1667, 0.12], ["N", 0.8333, 0.5, 0.12], ["N", 0.0, 0.8333, 0.12], ["N", 1.0, 0.3333, 0.12], ["Ga", 0.1667, 0.6667, 0.1603], ["Ga", 0.3333, 1.0, 0.1603], ["Ga", 0.1667, 0.1667, 0.1603], ["Ga", 0.3333, 0.5, 0.1603], ["Ga", 0.5, 0.8333, 0.1603], ["Ga", 0.5, 0.3333, 0.1603], ["Ga", 0.6667, 0.6667, 0.1603], ["Ga", 0.8333, 1.0, 0.1603], ["Ga", 0.6667, 0.1667, 0.1603], ["Ga", 0.8333, 0.5, 0.1603], ["Ga", 0.0, 0.8333, 0.1603], ["Ga", 1.0, 0.3333, 0.1603], ["N", 0.0, 0.5, 0.1734], ["N", 0.1667, 0.8333, 0.1734], ["N", 0.0, 0.0, 0.1734], ["N", 0.1667, 0.3333, 0.1734], ["N", 0.3333, 0.6667, 0.1734], ["N", 0.3333, 0.1667, 0.1734], ["N", 0.5, 0.5, 0.1734], ["N", 0.6667, 0.8333, 0.1734], ["N", 0.5, 0.0, 0.1734], ["N", 0.6667, 0.3333, 0.1734], ["N", 0.8333, 0.6667, 0.1734], ["N", 0.8333, 0.1667, 0.1734], ["Ga", 0.0, 0.5, 0.2137], ["Ga", 0.1667, 0.8333, 0.2137], ["Ga", 0.0, 0.0, 0.2137], ["Ga", 0.1667, 0.3333, 0.2137], ["Ga", 0.3333, 0.6667, 0.2137], ["Ga", 0.3333, 0.1667, 0.2137], ["Ga", 0.5, 0.5, 0.2137], ["Ga", 0.6667, 0.8333, 0.2137], ["Ga", 0.5, 0.0, 0.2137], ["Ga", 0.6667, 0.3333, 0.2137], ["Ga", 0.8333, 0.6667, 0.2137], ["Ga", 0.8333, 0.1667, 0.2137], ["N", 0.1667, 0.6667, 0.2268], ["N", 0.3333, 1.0, 0.2268], ["N", 0.1667, 0.1667, 0.2268], ["N", 0.3333, 0.5, 0.2268], ["N", 0.5, 0.8333, 0.2268], ["N", 0.5, 0.3333, 0.2268], ["N", 0.6667, 0.6667, 0.2268], ["N", 0.8333, 1.0, 0.2268], ["N", 0.6667, 0.1667, 0.2268], ["N", 0.8333, 0.5, 0.2268], ["N", 0.0, 0.8333, 0.2268], ["N", 1.0, 0.3333, 0.2268], ["H", 0.3333, 1.0, 0.2478], ["H", 0.1667, 0.1667, 0.2478], ["H", 0.3333, 0.5, 0.2478], ["H", 0.5, 0.8333, 0.2478], ["H", 0.6667, 0.6667, 0.2478], ["H", 0.6667, 0.1667, 0.2478], ["H", 0.8333, 0.5, 0.2478], ["H", 0.0, 0.8333, 0.2478], ["H", 1.0, 0.3333, 0.2478], ["O", 0.1609, 0.5926, 0.8964], ["O", 0.8268, 0.3644, 0.8843], ["Y", 0.2603, 0.006, 0.9262], ["La", 0.4812, 0.7625, 0.6989], ["Y", 0.6897, 0.7208, 0.6431], ["Y", 0.3221, 0.5, 0.6401], ["O", 0.5748, 0.765, 0.8539], ["O", 0.336, 0.6836, 0.6181], ["La", 0.7787, 0.5486, 0.8175], ["La", 0.6311, 0.1723, 0.7022], ["Y", 0.9727, 0.3571, 0.6398], ["O", 0.1171, 0.8614, 0.8707], ["O", 0.4607, 0.1788, 0.8976], ["O", 0.8329, 0.1392, 0.9589], ["O", 0.5079, 0.5013, 0.6172], ["O", 0.2198, 0.3445, 0.851], ["O", 0.1573, 0.1134, 0.9032], ["O", 0.2259, 0.3272, 0.7258], ["O", 0.6232, 0.0097, 0.8932], ["La", 0.9507, 0.6351, 0.8841], ["La", 0.6214, 0.1552, 0.8637], ["O", 0.6423, 0.8775, 0.7327], ["O", 0.5736, 0.4683, 0.7762], ["La", 0.7168, 0.883, 0.8181], ["La", 0.6851, 0.6987, 0.7542], ["La", 0.1171, 0.1248, 0.6384], ["O", 0.6718, 0.3108, 0.6162], ["O", 0.3611, 0.1697, 0.9585], ["O", 0.0469, 0.5184, 0.7347], ["O", 0.695, 0.325, 0.9627], ["O", 0.0403, 0.7751, 0.923], ["O", 0.8105, 0.7004, 0.8567], ["La", 0.1037, 0.2194, 0.8115], ["Y", 0.8549, 0.7751, 0.9413], ["La", 0.5533, 0.359, 0.9318], ["O", 0.1538, 0.333, 0.6156], ["O", 0.8995, 0.8171, 0.6644], ["O", 0.919, 0.1296, 0.8455], ["La", 0.6768, 0.0423, 0.6394], ["La", 0.041, 0.3761, 0.8676], ["O", 0.3436, 0.6693, 0.9615], ["O", 0.3623, 0.8793, 0.9187], ["O", 0.8269, 0.8884, 0.9087], ["O", 0.8011, 0.2545, 0.6693], ["O", 0.8397, 0.7551, 0.7938], ["Y", 0.3209, 0.851, 0.6406], ["Y", 0.1797, 0.6983, 0.9393], ["O", 0.0323, 0.2996, 0.9102], ["O", 0.1698, 0.436, 0.7864], ["La", 0.5911, 0.911, 0.9358], ["O", 0.0119, 0.9724, 0.9629], ["O", 0.4825, 0.5673, 0.7292], ["O", 0.1666, 0.7892, 0.7782], ["Y", 0.4129, 0.3965, 0.6977], ["Y", 0.507, 0.2597, 0.7865], ["O", 0.877, 0.1681, 0.6134], ["La", 0.1164, 0.7351, 0.7176], ["O", 0.6798, 0.8577, 0.6138], ["O", 0.2187, 0.8702, 0.9655], ["O", 0.3367, 0.8001, 0.7282], ["Y", 0.0599, 0.5509, 0.7814], ["Y", 0.0249, 0.1363, 0.9364], ["Y", 0.0542, 0.3439, 0.7068], ["O", 0.4158, 0.9591, 0.845], ["La", 0.8661, 0.3374, 0.9329], ["O", 0.2949, 0.2238, 0.7813], ["O", 0.4948, 0.7093, 0.9113], ["O", 0.4961, 0.5873, 0.6708], ["Y", 0.3424, 0.4329, 0.7632], ["Y", 0.506, 0.3145, 0.6379], ["O", 0.0104, 0.156, 0.6752], ["O", 0.0199, 0.6067, 0.8304], ["O", 0.5455, 0.3109, 0.6849], ["O", 0.7491, 0.5841, 0.9151], ["La", 0.3971, 0.7906, 0.8769], ["O", 0.9399, 0.8379, 0.7335], ["O", 0.163, 0.3148, 0.9617], ["O", 0.6952, 0.812, 0.9635], ["O", 0.8117, 0.6676, 0.6143], ["O", 0.9976, 0.5314, 0.6162], ["O", 0.8487, 0.1817, 0.7238], ["O", 0.1116, 0.0162, 0.8245], ["La", 0.8027, 0.1897, 0.7693], ["O", 0.6857, 0.8824, 0.6721], ["O", 0.4583, 0.4479, 0.8957], ["O", 0.546, 0.7371, 0.7848], ["O", 0.568, 0.141, 0.7548], ["La", 0.4694, 0.8826, 0.7675], ["O", 0.1482, 0.7478, 0.6717], ["Y", 0.9831, 0.7015, 0.6404], ["La", 0.1918, 0.8574, 0.8285], ["La", 0.8699, 0.9674, 0.7014], ["O", 0.4899, 0.488, 0.9606], ["O", 0.3055, 0.3004, 0.6595], ["La", 0.0443, 0.9386, 0.7735], ["O", 0.3239, 0.1645, 0.6151], ["O", 0.0112, 0.5148, 0.9618], ["O", 0.1501, 0.4666, 0.6692], ["O", 0.6454, 0.0263, 0.7997], ["O", 0.9227, 0.0571, 0.7818], ["O", 0.5559, 0.3102, 0.8315], ["O", 0.1526, 0.856, 0.6158], ["La", 0.3629, 0.2658, 0.8661], ["La", 0.9845, 0.9728, 0.8702], ["O", 0.4847, 0.9684, 0.6738], ["Y", 0.639, 0.6701, 0.8863], ["La", 0.3225, 0.492, 0.9309], ["O", 0.483, 0.9941, 0.6135], ["O", 0.8361, 0.4078, 0.7881]]}, "structure_after_r2scan": {"lattice_angstrom": [[9.567, 5.524, 0.0], [-9.567, 5.524, 0.0], [0.0, 0.0, 48.62]], "sites_fractional": [["Ga", 0.9976, 0.5074, 0.5793], ["Ga", 0.1652, 0.8377, 0.5773], ["Ga", 0.9956, 0.998, 0.5683], ["Ga", 0.1618, 0.3363, 0.5779], ["Ga", 0.333, 0.6719, 0.5793], ["Ga", 0.3332, 0.1657, 0.578], ["Ga", 0.4998, 0.4996, 0.5786], ["Ga", 0.6624, 0.8341, 0.5764], ["Ga", 0.496, 0.0004, 0.576], ["Ga", 0.6673, 0.33, 0.579], ["Ga", 0.8226, 0.6616, 0.5773], ["Ga", 0.838, 0.171, 0.5765], ["N", 0.1661, 0.6706, 0.5649], ["N", 0.3292, 0.0013, 0.5631], ["N", 0.1644, 0.1686, 0.5644], ["N", 0.332, 0.502, 0.5656], ["N", 0.4963, 0.833, 0.5634], ["N", 0.4993, 0.333, 0.5646], ["N", 0.6611, 0.6668, 0.5635], ["N", 0.8305, 0.0009, 0.5625], ["N", 0.6678, 0.1649, 0.5638], ["N", 0.83, 0.4997, 0.5643], ["N", 0.9945, 0.8295, 0.5635], ["N", 0.0005, 0.3417, 0.564], ["Ga", 0.1668, 0.6664, 0.5246], ["Ga", 0.333, 0.0003, 0.5236], ["Ga", 0.1694, 0.1697, 0.5233], ["Ga", 0.3341, 0.5014, 0.5249], ["Ga", 0.4986, 0.8327, 0.5238], ["Ga", 0.5009, 0.334, 0.5246], ["Ga", 0.6655, 0.6661, 0.5239], ["Ga", 0.8304, 0.0001, 0.5225], ["Ga", 0.6666, 0.1669, 0.524], ["Ga", 0.8328, 0.4991, 0.5244], ["Ga", 0.9994, 0.83, 0.5229], ["Ga", 0.0003, 0.3355, 0.5241], ["N", 0.0, 0.5, 0.5105], ["N", 0.1667, 0.8333, 0.5105], ["N", 0.0, 0.0, 0.5105], ["N", 0.1667, 0.3333, 0.5105], ["N", 0.3333, 0.6667, 0.5105], ["N", 0.3333, 0.1667, 0.5105], ["N", 0.5, 0.5, 0.5105], ["N", 0.6667, 0.8333, 0.5105], ["N", 0.5, 0.0, 0.5105], ["N", 0.6667, 0.3333, 0.5105], ["N", 0.8333, 0.6667, 0.5105], ["N", 0.8333, 0.1667, 0.5105], ["Ga", 0.0, 0.5, 0.4702], ["Ga", 0.1667, 0.8333, 0.4702], ["Ga", 0.0, 0.0, 0.4702], ["Ga", 0.1667, 0.3333, 0.4702], ["Ga", 0.3333, 0.6667, 0.4702], ["Ga", 0.3333, 0.1667, 0.4702], ["Ga", 0.5, 0.5, 0.4702], ["Ga", 0.6667, 0.8333, 0.4702], ["Ga", 0.5, 0.0, 0.4702], ["Ga", 0.6667, 0.3333, 0.4702], ["Ga", 0.8333, 0.6667, 0.4702], ["Ga", 0.8333, 0.1667, 0.4702], ["N", 0.1667, 0.6667, 0.4571], ["N", 0.3333, 1.0, 0.4571], ["N", 0.1667, 0.1667, 0.4571], ["N", 0.3333, 0.5, 0.4571], ["N", 0.5, 0.8333, 0.4571], ["N", 0.5, 0.3333, 0.4571], ["N", 0.6667, 0.6667, 0.4571], ["N", 0.8333, 1.0, 0.4571], ["N", 0.6667, 0.1667, 0.4571], ["N", 0.8333, 0.5, 0.4571], ["N", 0.0, 0.8333, 0.4571], ["N", 1.0, 0.3333, 0.4571], ["Ga", 0.1667, 0.6667, 0.4168], ["Ga", 0.3333, 1.0, 0.4168], ["Ga", 0.1667, 0.1667, 0.4168], ["Ga", 0.3333, 0.5, 0.4168], ["Ga", 0.5, 0.8333, 0.4168], ["Ga", 0.5, 0.3333, 0.4168], ["Ga", 0.6667, 0.6667, 0.4168], ["Ga", 0.8333, 1.0, 0.4168], ["Ga", 0.6667, 0.1667, 0.4168], ["Ga", 0.8333, 0.5, 0.4168], ["Ga", 0.0, 0.8333, 0.4168], ["Ga", 1.0, 0.3333, 0.4168], ["N", 0.0, 0.5, 0.4037], ["N", 0.1667, 0.8333, 0.4037], ["N", 0.0, 0.0, 0.4037], ["N", 0.1667, 0.3333, 0.4037], ["N", 0.3333, 0.6667, 0.4037], ["N", 0.3333, 0.1667, 0.4037], ["N", 0.5, 0.5, 0.4037], ["N", 0.6667, 0.8333, 0.4037], ["N", 0.5, 0.0, 0.4037], ["N", 0.6667, 0.3333, 0.4037], ["N", 0.8333, 0.6667, 0.4037], ["N", 0.8333, 0.1667, 0.4037], ["Ga", 0.0, 0.5, 0.3634], ["Ga", 0.1667, 0.8333, 0.3634], ["Ga", 0.0, 0.0, 0.3634], ["Ga", 0.1667, 0.3333, 0.3634], ["Ga", 0.3333, 0.6667, 0.3634], ["Ga", 0.3333, 0.1667, 0.3634], ["Ga", 0.5, 0.5, 0.3634], ["Ga", 0.6667, 0.8333, 0.3634], ["Ga", 0.5, 0.0, 0.3634], ["Ga", 0.6667, 0.3333, 0.3634], ["Ga", 0.8333, 0.6667, 0.3634], ["Ga", 0.8333, 0.1667, 0.3634], ["N", 0.1667, 0.6667, 0.3502], ["N", 0.3333, 1.0, 0.3502], ["N", 0.1667, 0.1667, 0.3502], ["N", 0.3333, 0.5, 0.3502], ["N", 0.5, 0.8333, 0.3502], ["N", 0.5, 0.3333, 0.3502], ["N", 0.6667, 0.6667, 0.3502], ["N", 0.8333, 1.0, 0.3502], ["N", 0.6667, 0.1667, 0.3502], ["N", 0.8333, 0.5, 0.3502], ["N", 0.0, 0.8333, 0.3502], ["N", 1.0, 0.3333, 0.3502], ["H", 0.3333, 1.0, 0.3293], ["H", 0.1667, 0.1667, 0.3293], ["H", 0.3333, 0.5, 0.3293], ["H", 0.5, 0.8333, 0.3293], ["H", 0.6667, 0.6667, 0.3293], ["H", 0.6667, 0.1667, 0.3293], ["H", 0.8333, 0.5, 0.3293], ["H", 0.0, 0.8333, 0.3293], ["H", 1.0, 0.3333, 0.3293], ["Ga", 0.0052, 0.5011, 0.9984], ["Ga", 0.1735, 0.837, 0.0011], ["Ga", 0.0052, 0.9989, 0.9999], ["Ga", 0.1685, 0.3314, 0.9987], ["Ga", 0.3337, 0.664, 0.9984], ["Ga", 0.3382, 0.169, 0.9972], ["Ga", 0.4968, 0.4974, 0.9979], ["Ga", 0.6742, 0.8326, 0.999], ["Ga", 0.4983, 0.9992, 0.0072], ["Ga", 0.6688, 0.3324, 0.9989], ["Ga", 0.8342, 0.6634, 0.0089], ["Ga", 0.8354, 0.163, 0.9969], ["N", 0.1696, 0.6667, 0.0133], ["N", 0.3367, 0.006, 0.015], ["N", 0.1714, 0.1659, 0.0128], ["N", 0.3338, 0.4993, 0.0129], ["N", 0.5038, 0.8325, 0.0122], ["N", 0.5043, 0.3352, 0.0124], ["N", 0.6652, 0.6627, 0.0136], ["N", 0.8377, 0.0008, 0.0128], ["N", 0.6703, 0.1655, 0.0125], ["N", 0.8368, 0.497, 0.0135], ["N", 0.0027, 0.8314, 0.0142], ["N", 0.9989, 0.331, 0.0119], ["Ga", 0.167, 0.6659, 0.0529], ["Ga", 0.3326, 0.002, 0.0545], ["Ga", 0.1682, 0.1675, 0.0526], ["Ga", 0.3328, 0.4993, 0.0527], ["Ga", 0.4999, 0.831, 0.0534], ["Ga", 0.4998, 0.3334, 0.0523], ["Ga", 0.6635, 0.6654, 0.054], ["Ga", 0.8344, 0.0011, 0.0527], ["Ga", 0.6695, 0.1683, 0.0534], ["Ga", 0.8342, 0.4972, 0.054], ["Ga", 0.0023, 0.8356, 0.0544], ["Ga", 0.0002, 0.3327, 0.0522], ["N", 0.0, 0.5, 0.0666], ["N", 0.1667, 0.8333, 0.0666], ["N", 0.0, 0.0, 0.0666], ["N", 0.1667, 0.3333, 0.0666], ["N", 0.3333, 0.6667, 0.0666], ["N", 0.3333, 0.1667, 0.0666], ["N", 0.5, 0.5, 0.0666], ["N", 0.6667, 0.8333, 0.0666], ["N", 0.5, 0.0, 0.0666], ["N", 0.6667, 0.3333, 0.0666], ["N", 0.8333, 0.6667, 0.0666], ["N", 0.8333, 0.1667, 0.0666], ["Ga", 0.0, 0.5, 0.1068], ["Ga", 0.1667, 0.8333, 0.1068], ["Ga", 0.0, 0.0, 0.1068], ["Ga", 0.1667, 0.3333, 0.1068], ["Ga", 0.3333, 0.6667, 0.1068], ["Ga", 0.3333, 0.1667, 0.1068], ["Ga", 0.5, 0.5, 0.1068], ["Ga", 0.6667, 0.8333, 0.1068], ["Ga", 0.5, 0.0, 0.1068], ["Ga", 0.6667, 0.3333, 0.1068], ["Ga", 0.8333, 0.6667, 0.1068], ["Ga", 0.8333, 0.1667, 0.1068], ["N", 0.1667, 0.6667, 0.12], ["N", 0.3333, 1.0, 0.12], ["N", 0.1667, 0.1667, 0.12], ["N", 0.3333, 0.5, 0.12], ["N", 0.5, 0.8333, 0.12], ["N", 0.5, 0.3333, 0.12], ["N", 0.6667, 0.6667, 0.12], ["N", 0.8333, 1.0, 0.12], ["N", 0.6667, 0.1667, 0.12], ["N", 0.8333, 0.5, 0.12], ["N", 0.0, 0.8333, 0.12], ["N", 1.0, 0.3333, 0.12], ["Ga", 0.1667, 0.6667, 0.1603], ["Ga", 0.3333, 1.0, 0.1603], ["Ga", 0.1667, 0.1667, 0.1603], ["Ga", 0.3333, 0.5, 0.1603], ["Ga", 0.5, 0.8333, 0.1603], ["Ga", 0.5, 0.3333, 0.1603], ["Ga", 0.6667, 0.6667, 0.1603], ["Ga", 0.8333, 1.0, 0.1603], ["Ga", 0.6667, 0.1667, 0.1603], ["Ga", 0.8333, 0.5, 0.1603], ["Ga", 0.0, 0.8333, 0.1603], ["Ga", 1.0, 0.3333, 0.1603], ["N", 0.0, 0.5, 0.1734], ["N", 0.1667, 0.8333, 0.1734], ["N", 0.0, 0.0, 0.1734], ["N", 0.1667, 0.3333, 0.1734], ["N", 0.3333, 0.6667, 0.1734], ["N", 0.3333, 0.1667, 0.1734], ["N", 0.5, 0.5, 0.1734], ["N", 0.6667, 0.8333, 0.1734], ["N", 0.5, 0.0, 0.1734], ["N", 0.6667, 0.3333, 0.1734], ["N", 0.8333, 0.6667, 0.1734], ["N", 0.8333, 0.1667, 0.1734], ["Ga", 0.0, 0.5, 0.2137], ["Ga", 0.1667, 0.8333, 0.2137], ["Ga", 0.0, 0.0, 0.2137], ["Ga", 0.1667, 0.3333, 0.2137], ["Ga", 0.3333, 0.6667, 0.2137], ["Ga", 0.3333, 0.1667, 0.2137], ["Ga", 0.5, 0.5, 0.2137], ["Ga", 0.6667, 0.8333, 0.2137], ["Ga", 0.5, 0.0, 0.2137], ["Ga", 0.6667, 0.3333, 0.2137], ["Ga", 0.8333, 0.6667, 0.2137], ["Ga", 0.8333, 0.1667, 0.2137], ["N", 0.1667, 0.6667, 0.2268], ["N", 0.3333, 1.0, 0.2268], ["N", 0.1667, 0.1667, 0.2268], ["N", 0.3333, 0.5, 0.2268], ["N", 0.5, 0.8333, 0.2268], ["N", 0.5, 0.3333, 0.2268], ["N", 0.6667, 0.6667, 0.2268], ["N", 0.8333, 1.0, 0.2268], ["N", 0.6667, 0.1667, 0.2268], ["N", 0.8333, 0.5, 0.2268], ["N", 0.0, 0.8333, 0.2268], ["N", 1.0, 0.3333, 0.2268], ["H", 0.3333, 1.0, 0.2478], ["H", 0.1667, 0.1667, 0.2478], ["H", 0.3333, 0.5, 0.2478], ["H", 0.5, 0.8333, 0.2478], ["H", 0.6667, 0.6667, 0.2478], ["H", 0.6667, 0.1667, 0.2478], ["H", 0.8333, 0.5, 0.2478], ["H", 0.0, 0.8333, 0.2478], ["H", 1.0, 0.3333, 0.2478], ["O", 0.1638, 0.6052, 0.8954], ["O", 0.8438, 0.3817, 0.8813], ["Y", 0.2588, 0.0159, 0.9286], ["La", 0.4778, 0.7654, 0.6986], ["Y", 0.6923, 0.7296, 0.643], ["Y", 0.3212, 0.4985, 0.6401], ["O", 0.5569, 0.7661, 0.8516], ["O", 0.3327, 0.6798, 0.6177], ["La", 0.7766, 0.5454, 0.8158], ["La", 0.6234, 0.1725, 0.7023], ["Y", 0.974, 0.3531, 0.6418], ["O", 0.1124, 0.8816, 0.8699], ["O", 0.4433, 0.1807, 0.903], ["O", 0.8262, 0.147, 0.9584], ["O", 0.5031, 0.4984, 0.6169], ["O", 0.185, 0.2732, 0.8545], ["O", 0.1515, 0.1148, 0.9068], ["O", 0.2223, 0.3254, 0.7265], ["O", 0.6211, 0.0193, 0.8882], ["La", 0.9455, 0.6497, 0.8825], ["La", 0.6643, 0.1501, 0.8502], ["O", 0.6433, 0.8845, 0.7317], ["O", 0.5619, 0.4606, 0.7729], ["La", 0.7174, 0.8677, 0.817], ["La", 0.6798, 0.6976, 0.7517], ["La", 0.1103, 0.1168, 0.6401], ["O", 0.6604, 0.3063, 0.6157], ["O", 0.3657, 0.1775, 0.9604], ["O", 0.0548, 0.5264, 0.7358], ["O", 0.6972, 0.3387, 0.9621], ["O", 0.0343, 0.7766, 0.923], ["O", 0.7902, 0.695, 0.8534], ["La", 0.0921, 0.2185, 0.8108], ["Y", 0.851, 0.7872, 0.9391], ["La", 0.549, 0.3684, 0.9321], ["O", 0.1512, 0.3311, 0.616], ["O", 0.9181, 0.8543, 0.6591], ["O", 0.8938, 0.1556, 0.8436], ["La", 0.6704, 0.0464, 0.6387], ["La", 0.0512, 0.3922, 0.8672], ["O", 0.3348, 0.6659, 0.9611], ["O", 0.3656, 0.8895, 0.9194], ["O", 0.838, 0.9258, 0.9103], ["O", 0.7881, 0.2547, 0.6684], ["O", 0.8302, 0.7477, 0.7902], ["Y", 0.3162, 0.8465, 0.6405], ["Y", 0.1794, 0.7054, 0.9383], ["O", 0.0301, 0.3058, 0.9096], ["O", 0.1766, 0.4452, 0.7885], ["La", 0.6006, 0.9237, 0.9321], ["O", 0.0103, 0.9761, 0.963], ["O", 0.4674, 0.5744, 0.7287], ["O", 0.1661, 0.7964, 0.7769], ["Y", 0.4094, 0.4008, 0.698], ["Y", 0.4972, 0.2551, 0.7855], ["O", 0.8725, 0.1715, 0.6133], ["La", 0.1173, 0.7427, 0.7184], ["O", 0.6719, 0.8563, 0.6133], ["O", 0.218, 0.8724, 0.9659], ["O", 0.3429, 0.8199, 0.7278], ["Y", 0.0658, 0.5587, 0.7825], ["Y", 0.0159, 0.1394, 0.9368], ["Y", 0.0591, 0.3563, 0.7083], ["O", 0.4107, 0.9899, 0.8429], ["La", 0.8625, 0.3458, 0.9305], ["O", 0.286, 0.2219, 0.7826], ["O", 0.493, 0.7167, 0.9092], ["O", 0.4986, 0.5893, 0.6703], ["Y", 0.3406, 0.4359, 0.7637], ["Y", 0.5014, 0.314, 0.6386], ["O", 0.004, 0.1758, 0.6736], ["O", 0.0251, 0.6197, 0.8292], ["O", 0.544, 0.3171, 0.686], ["O", 0.7422, 0.599, 0.9127], ["La", 0.3975, 0.8194, 0.8759], ["O", 0.9376, 0.8416, 0.7306], ["O", 0.1622, 0.32, 0.9616], ["O", 0.6925, 0.8193, 0.9626], ["O", 0.8075, 0.6653, 0.6144], ["O", 0.9949, 0.527, 0.6171], ["O", 0.8509, 0.1915, 0.7234], ["O", 0.0666, 0.999, 0.8219], ["La", 0.7981, 0.1882, 0.7694], ["O", 0.6832, 0.8864, 0.6719], ["O", 0.4499, 0.4461, 0.8932], ["O", 0.5462, 0.7378, 0.7837], ["O", 0.5642, 0.1393, 0.7556], ["La", 0.465, 0.8843, 0.7682], ["O", 0.143, 0.7561, 0.672], ["Y", 0.9821, 0.7057, 0.6402], ["La", 0.1798, 0.8687, 0.8274], ["La", 0.8666, 0.9857, 0.7014], ["O", 0.4852, 0.4955, 0.9606], ["O", 0.3032, 0.2991, 0.6604], ["La", 0.0379, 0.9417, 0.7713], ["O", 0.3195, 0.163, 0.6154], ["O", 0.0107, 0.5165, 0.9608], ["O", 0.158, 0.4776, 0.6706], ["O", 0.6454, 0.0289, 0.8033], ["O", 0.9165, 0.059, 0.7795], ["O", 0.5696, 0.3156, 0.8285], ["O", 0.1507, 0.8504, 0.6151], ["La", 0.3778, 0.2484, 0.8658], ["La", 0.997, 0.0146, 0.8711], ["O", 0.48, 0.9735, 0.6727], ["Y", 0.6181, 0.6608, 0.8827], ["La", 0.3163, 0.4957, 0.9296], ["O", 0.4745, 0.9894, 0.6129], ["O", 0.8459, 0.4071, 0.7888]]}, "definitions": "The barrier for holes is the channel's valence edge less the insulator's, and that for electrons is the insulator's conduction edge less the channel's. By our own rule, the glass's valence edge passes over one filled level for every 20 anions, which in oxides usually puts it 0.2 to 0.7 eV under the highest, and with nitrogen can put it further. Its conduction edge passes over up to as many empty levels that are spread over fewer than ten atoms.", "run_times": ["r²SCAN and HSE06 on the channel's crystal (4 atoms): 11 s on 16 vCPUs (Intel Xeon).", "melt, quench and vibrations of the glass with PET-MAD, 6 runs (95 atoms): 1,026 to 1,241 s each on 4 vCPUs (AMD EPYC, Intel Xeon).", "r²SCAN relaxation of the glass in the DFT code, 6 runs (95 atoms): 117 to 526 s each on 16 vCPUs (AMD EPYC).", "levels of the glass in the DFT code, once with HSE06 and twice with dielectric-dependent PBE0, 6 runs (95 atoms): 269 to 451 s each on 16 vCPUs (AMD EPYC).", "melt and quench of the insulator on the channel with PET-MAD, 10 runs (277 atoms): 645 to 2,089 s each on 16 vCPUs (AMD EPYC, Intel Xeon).", "r²SCAN relaxation of the stack in the DFT code, 10 runs (367 atoms): 422 to 1,436 s each on 16 vCPUs (AMD EPYC, Intel Xeon)."]}